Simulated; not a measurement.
{"formula": "Cr2Ni9Ge", "space_group": "P4/mmm", "property": "magnetic moments under pressure", "method": {"name": "r²SCAN, from cells of slightly less and more volume with the shape and atoms relaxed, at 0 K", "program": "dft", "known_error": "In our tests of r²SCAN on three strongly magnetic metals, the net moment's fall with pressure was within 12% of the measured one in two of them, but three times too small in YFe₂, and in 29 crystals whose d ln m/d ln V was 1 or more, another meta-GGA found no magnetic order in half, and typically differed by a factor of two in the rest."}, "notes": ["The remaining notes are on the crystal's structure and ground state.", "r²SCAN puts the magnetic metals Cr, Fe and Co too low in energy beside many of their compounds, so one that has been made can seem unstable, most of all where that element is among its competing phases.", "r²SCAN can give a metal moments that are too large, or that the real one lacks, and can choose the wrong order."], "structure": {"cell": {"a": 3.53, "c": 10.583}, "sites": [["Cr", "2g", 0, 0, 0.334], ["Ni", "1c", 0.5, 0.5, 0], ["Ni", "2e", 0, 0.5, 0.5], ["Ni", "2h", 0.5, 0.5, 0.3323], ["Ni", "4i", 0, 0.5, 0.1662], ["Ge", "1a", 0, 0, 0]], "relaxed_in": "r²SCAN", "starting_structure": "a calculated one from the Alexandria database"}, "values": {"log_moment_slope_with_log_volume": 2.49, "hydrostatic_bulk_modulus_GPa": 200}, "ground_state": {"method": "r²SCAN", "program": "dft", "energy_above_hull_meV_per_atom": 22, "magnetic_order": "ferromagnetic"}, "notes_on_the_results": {"notes": ["With 2% less and more volume (steps of 0.02 in ln V), and the shape and atoms relaxed, in the same magnetic order, the pressure changes by +4.21 and −3.78 GPa, which is a bulk modulus of 200 GPa. Each 1% of volume changes a by 0.34% and c by 0.31%.", "The integral of the spin density's size, which is 0.62 μB per atom, changes by −4.76% when squeezed and by +5.20% when stretched, so d ln m/d ln V is 2.49. The net moment changes by −0.276 and +0.296 μB per formula unit."]}, "run_times": {"this_property": ["r²SCAN relaxation in a fixed cell, 7 runs (12 atoms, 726 k-points, spin-polarised, 3 steps): 25 to 84 s each on 16 vCPUs, summing to 4.3 min."]}}